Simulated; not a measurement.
{"formula": "C14H11O4Rb", "space_group": "C2/c", "property": "electric field gradients and quadrupole couplings", "method": {"name": "r²SCAN+rVV10", "program": "dft", "known_error": "In our tests on 74 crystals, 83 quadrupole couplings of various elements lay typically 10% from the measured ones, and within 25% four times in five, though small ones can be far off."}, "notes": ["The gradients are for atoms at rest. Vzz is the tensor's principal value of largest size. A coupling is the size of eQVzz/h, for the isotope's tabulated quadrupole moment Q (Stone, IAEA, INDC(NDS)-0833, 2021). A site's number counts its element's sites in the structure's order.", "Our tests had no ²H. Where water or a CH₃, NH₃ or NH₄ group turns, a measured coupling is an average, and can be far smaller.", "The remaining notes are on the crystal's structure and ground state.", "The gap in r²SCAN+rVV10 is typically 20 to 30% too narrow, by our tests."], "structure": {"cell": {"a": 28.871, "b": 6.817, "c": 6.381, "beta": 99.91}, "sites": [["Rb", "4e", 0, 0.2192, 0.25], ["H", "4e", 0, 0.6537, 0.25], ["H", "8f", 0.1, 0.415, 0.4794], ["H", "8f", 0.1424, 0.0676, 0.0374], ["H", "8f", 0.182, 0.4255, 0.4159], ["H", "8f", 0.2254, 0.0814, 0.979], ["H", "8f", 0.2453, 0.2619, 0.6716], ["C", "8f", 0.0671, 0.2329, 0.8042], ["C", "8f", 0.1164, 0.2408, 0.7628], ["C", "8f", 0.1276, 0.3419, 0.588], ["C", "8f", 0.1517, 0.1456, 0.9027], ["C", "8f", 0.1738, 0.3479, 0.5531], ["C", "8f", 0.1979, 0.1536, 0.8691], ["C", "8f", 0.209, 0.2552, 0.6952], ["O", "8f", 0.0382, 0.3579, 0.6974], ["O", "8f", 0.0557, 0.1154, 0.934]], "relaxed_in": "r²SCAN+rVV10", "starting_structure": "a measured one from the Crystallography Open Database"}, "values": {"sites": {"Rb": {"Vzz_1e21_V_per_m2": -3.54, "asymmetry": 0.78, "Vzz_axis": "at 25° to its shortest bond (to O)", "isotope": "87Rb", "quadrupole_coupling_size_MHz": 11.4, "highest_NQR_line_MHz": 6.26}, "H1": {"Vzz_1e21_V_per_m2": 0.22, "asymmetry": 0.2, "isotope": "2H", "quadrupole_coupling_size_MHz": 0.015, "highest_NQR_line_MHz": 0.012}, "H2": {"Vzz_1e21_V_per_m2": 2.89, "asymmetry": 0.04, "isotope": "2H", "quadrupole_coupling_size_MHz": 0.2, "highest_NQR_line_MHz": 0.152}, "H3": {"Vzz_1e21_V_per_m2": 2.85, "asymmetry": 0.04, "isotope": "2H", "quadrupole_coupling_size_MHz": 0.197, "highest_NQR_line_MHz": 0.15}, "H4": {"Vzz_1e21_V_per_m2": 2.85, "asymmetry": 0.06, "isotope": "2H", "quadrupole_coupling_size_MHz": 0.197, "highest_NQR_line_MHz": 0.151}, "H5": {"Vzz_1e21_V_per_m2": 2.9, "asymmetry": 0.05, "isotope": "2H", "quadrupole_coupling_size_MHz": 0.2, "highest_NQR_line_MHz": 0.153}, "H6": {"Vzz_1e21_V_per_m2": 2.86, "asymmetry": 0.05, "isotope": "2H", "quadrupole_coupling_size_MHz": 0.198, "highest_NQR_line_MHz": 0.151}, "C1": {"Vzz_1e21_V_per_m2": 3.82, "asymmetry": 0.56}, "C2": {"Vzz_1e21_V_per_m2": 2.45, "asymmetry": 0.5}, "C3": {"Vzz_1e21_V_per_m2": 3.28, "asymmetry": 0.07}, "C4": {"Vzz_1e21_V_per_m2": 3.53, "asymmetry": 0.08}, "C5": {"Vzz_1e21_V_per_m2": 3.05, "asymmetry": 0.05}, "C6": {"Vzz_1e21_V_per_m2": 3.01, "asymmetry": 0.11}, "C7": {"Vzz_1e21_V_per_m2": 3.08, "asymmetry": 0.18}, "O1": {"Vzz_1e21_V_per_m2": 10.8, "asymmetry": 0.52, "isotope": "17O", "quadrupole_coupling_size_MHz": 6.68, "highest_NQR_line_MHz": 1.91}, "O2": {"Vzz_1e21_V_per_m2": -14.5, "asymmetry": 0.24, "isotope": "17O", "quadrupole_coupling_size_MHz": 8.96, "highest_NQR_line_MHz": 2.66}}}, "ground_state": {"method": "r²SCAN+rVV10", "program": "dft", "energy_above_hull_meV_per_atom": 145, "magnetic_order": "none"}, "notes_on_the_results": {"notes": ["The remaining notes are on the crystal's structure and ground state.", "Its volume ends 6% smaller than in the measured structure from which it began. The calculation leaves out thermal and zero-point expansion."]}, "run_times": {"this_property": ["r²SCAN+rVV10 single point with electric field gradients (60 atoms, 64 k-points): 19 s on 16 vCPUs (AMD EPYC)."]}}